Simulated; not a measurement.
{"formula": "C3H2Cl3N3", "space_group": "P2_1/c", "property": "electric field gradients and quadrupole couplings", "method": {"name": "r²SCAN+rVV10", "program": "dft", "known_error": "In our tests on 74 crystals, 83 quadrupole couplings of various elements lay typically 10% from the measured ones, and within 25% four times in five, though small ones can be far off."}, "notes": ["The gradients are for atoms at rest. Vzz is the tensor's principal value of largest size. A coupling is the size of eQVzz/h, for the isotope's tabulated quadrupole moment Q (Stone, IAEA, INDC(NDS)-0833, 2021). A site's number counts its element's sites in the structure's order.", "Our tests had no ²H, and no ¹⁴N in a molecule. Where water or a CH₃, NH₃ or NH₄ group turns, a measured coupling is an average, and can be far smaller.", "The remaining notes are on the crystal's structure and ground state.", "In a crystal of molecules, the gap in r²SCAN+rVV10 was typically 35 to 45% narrower than by G₀W₀ in our tests."], "structure": {"cell": {"a": 5.442, "b": 6.612, "c": 18.139, "beta": 101.03}, "sites": [["C", "4e", 0.0233, 0.2123, 0.3996], ["C", "4e", 0.1915, 0.6904, 0.6567], ["C", "4e", 0.1992, 0.5973, 0.9373], ["H", "4e", 0.1697, 0.0148, 0.938], ["H", "4e", 0.3503, 0.2229, 0.9722], ["N", "4e", 0.0283, 0.0145, 0.3975], ["N", "4e", 0.1871, 0.1678, 0.9404], ["N", "4e", 0.3343, 0.7195, 0.9695], ["Cl", "4e", 0.069, 0.6428, 0.7396], ["Cl", "4e", 0.2882, 0.0422, 0.1224], ["Cl", "4e", 0.4495, 0.6446, 0.1786]], "relaxed_in": "r²SCAN+rVV10", "starting_structure": "a measured one from the Crystallography Open Database"}, "values": {"sites": {"C1": {"Vzz_1e21_V_per_m2": 2.61, "asymmetry": 0.19}, "C2": {"Vzz_1e21_V_per_m2": -2.43, "asymmetry": 0.11}, "C3": {"Vzz_1e21_V_per_m2": -2.99, "asymmetry": 0.21}, "H1": {"Vzz_1e21_V_per_m2": 3.35, "asymmetry": 0.15, "isotope": "2H", "quadrupole_coupling_size_MHz": 0.232, "highest_NQR_line_MHz": 0.182}, "H2": {"Vzz_1e21_V_per_m2": 2.8, "asymmetry": 0.18, "isotope": "2H", "quadrupole_coupling_size_MHz": 0.194, "highest_NQR_line_MHz": 0.154}, "N1": {"Vzz_1e21_V_per_m2": 7.02, "asymmetry": 0.56, "isotope": "14N", "quadrupole_coupling_size_MHz": 3.47, "highest_NQR_line_MHz": 3.09}, "N2": {"Vzz_1e21_V_per_m2": -5.35, "asymmetry": 0.55, "isotope": "14N", "quadrupole_coupling_size_MHz": 2.64, "highest_NQR_line_MHz": 2.35}, "N3": {"Vzz_1e21_V_per_m2": -4.33, "asymmetry": 0.16, "isotope": "14N", "quadrupole_coupling_size_MHz": 2.14, "highest_NQR_line_MHz": 1.69}, "Cl1": {"Vzz_1e21_V_per_m2": 40.3, "asymmetry": 0.05, "Vzz_axis": "towards a neighbouring C", "isotope": "35Cl", "quadrupole_coupling_size_MHz": 79.6, "highest_NQR_line_MHz": 39.8}, "Cl2": {"Vzz_1e21_V_per_m2": 39.9, "asymmetry": 0.03, "Vzz_axis": "towards a neighbouring C", "isotope": "35Cl", "quadrupole_coupling_size_MHz": 78.8, "highest_NQR_line_MHz": 39.4}, "Cl3": {"Vzz_1e21_V_per_m2": 40.9, "asymmetry": 0.04, "Vzz_axis": "towards a neighbouring C", "isotope": "35Cl", "quadrupole_coupling_size_MHz": 80.9, "highest_NQR_line_MHz": 40.4}}}, "ground_state": {"method": "r²SCAN+rVV10", "program": "dft", "energy_above_hull_meV_per_atom": 220, "magnetic_order": "none"}, "notes_on_the_results": {"notes": ["By Löwdin's projections, Cl1's p orbital along the axis of Vzz holds 1.21 electrons, and the two across it 1.94 each on average; Cl2's p orbital along the axis of Vzz holds 1.22 electrons, and the two across it 1.94 each on average; Cl3's p orbital along the axis of Vzz holds 1.21 electrons, and the two across it 1.94 each on average. These counts move charge from anions to cations, so they compare only between sites with like neighbours, and to about 0.03 electron. In our tests such counts followed large changes of a gradient, but not always those of about 10%."]}, "run_times": {"this_property": ["r²SCAN+rVV10 single point with electric field gradients (44 atoms, 70 k-points): 30 s on 16 vCPUs (Intel Xeon).", "r²SCAN+rVV10 single point (44 atoms, 70 k-points): 17 s on 16 vCPUs (AMD EPYC).", "Together these used 13 vCPU-minutes."]}}